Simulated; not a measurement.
{"step": "Al(CH3)3* → Al(CH3)2* + CH3*", "covered_by": "Cl*, 6 in the cell, or 5.3 a nm²", "face": "Mo(110)", "about": "Part of a network of reactions for the thermal atomic layer deposition of Mo on itself. The slab was cut from the crystal at rev-vdW-DF2's lattice (a = 3.149 Å), and is 6.7 Å thick, with its lowest 50% of atoms held. In rev-vdW-DF2's tests of this slab with Cl, CO and an adatom, a finer k-mesh than the energies' moved an energy of adsorption by up to 0.03 eV (1.5%), a wider cell (where the site was the same) by 0.02 eV (0.8%), and more held layers by 0.02 eV (0.9%), where the percentages are of those energies' mean size. ", "method": "Plane-wave PAW DFT in our DFT code. rev-vdW-DF2 made the structures and vibrations, from starts that learned potentials proposed, and r²SCAN+rVV10, optB88-vdW and RPBE are single points on those structures. optB88-vdW is close kin to rev-vdW-DF2, so their agreement shows little. RPBE has no dispersion, so it binds large fragments too weakly, to the slab and to each other. A star marks what is adsorbed. Energies are electronic, with no zero-point energy unless they say so. PET-MAD ran with D3 dispersion. The slab is Mo64, with its lowest 32 atoms held, in a cell of 1.12 nm² by 25 Å, with a dipole correction. Its k-mesh is 2×2 shifted for structures and 3×3 for energies, which are extrapolated from a Gaussian smearing of 0.2 eV. Each energy had a search for lower electronic states. rev-vdW-DF2's also tested for a magnet, and the other methods have spin only where it found one. In a bond or a structure the slab's atoms are marked (s) and the layer's (l), and z is from the slab's highest atom under the layer alone. Atoms count as bonded within 1.22 times the sum of their covalent radii plus 0.1 Å, and hollows of different stacking aren't told apart. Wavenumbers are with the slab held still, so by the reduced mass the stretch of a bond to one of its atoms is too low, by up to about half where that atom is much the lighter. The layer is held still too, so the stretch of a heavy atom's bond to one of its light atoms can be several times too low. The layer's copies are spectators, and whatever the equation names is added to them. Every structure has that same count, which stay whole on the slab but are arranged anew, and its energy is taken against the layer alone, as its own search arranged it, which needn't be the lowest way. What is added can squeeze the spectators into the rest of a small cell, which can cost more than on a wide face at this coverage. Only a metal atom that is added, bare or in a complex, may bond to spectators, and not if one of its ligands is their like. Any other bond to one counts as another species, and so as another step. Whether such a layer would form, or last at a process's temperature, isn't tested here. Each reactant and product is at its lowest found, in a cell of its own with the whole layer. But Al(CH3)3* was sought by landing the free molecule, so a lower form may lie behind a barrier. A path may pass through such a form, and the values still count from the given one.", "the_layer_alone_in_rev-vdW-DF2": {"copies_by_their_bonds": {"Cl to 3 Mo": 6}}, "search": "The learned potential PET-MAD began 18 scans and 40 guesses with the bonds half made, tried tops in 64 further arrangements of the spectators, and refined the lowest. DFT tried 3 of its lowest paths, and a lower one may exist. Moves between sites, of the spectators too, are taken to be faster than the step.", "known_errors": ["Against 15 barriers of small molecules on Ru, Rh, Ir and NiAl, derived from measurements (three are those of functionals that match molecular beams, one of them RPBE), the mean absolute error was 0.41 eV (46% of the mean size) in rev-vdW-DF2, 0.50 (55%) in r²SCAN+rVV10, 0.35 (39%) in optB88-vdW and 0.16 (18%) in RPBE. On average rev-vdW-DF2 put the 7 from the gas 0.56 eV (77%) too low, the 5 splittings on the surface 0.29 eV (31%) too low and the 3 recombinations 0.28 eV (22%) too high. In rev-vdW-DF2, 29 differences between them of over 0.2 eV (0.87 on average) were 58% off, and 86% had the right sign. So rev-vdW-DF2 missed our pass mark (0.2 eV and 25%, with differences under 50% off and 85% right in sign). RPBE met it. Trends between faces are barely tested. No measured case had a halogen, a precursor or a large ligand, or was on Mo or a silicide.", "In all 26 whole reactions that were checked against tabulated enthalpies (of metal halides, carbonyls and RuO₄), all four methods put the way from the gaseous precursor to the film too far uphill, by a mean 1.6 to 1.9 eV a molecule (47% to 57% of the mean size). Their spread doesn't show this error, and how it's shared among the steps is unknown.", "That check is of clean faces. Among spectators only two values were checked, water's binding among O on Ru and CO's barrier to burning among O on Rh (with 0.44 of a layer, against the measured 0.5), and the mean absolute error was 0.18 eV (20% of the mean size) in rev-vdW-DF2, 0.33 (37%) in r²SCAN+rVV10, 0.18 (21%) in optB88-vdW and 0.27 (30%) in RPBE. These are too few for a pass.", "A lower arrangement may exist. A fragment that is no step's reactant has seldom had such a start.", "Of 161 random states and tops on covered faces, a search twice as long from another seed found one lower by over 0.1 eV for 29 (18%), by 1.12 eV at most, and only a higher one for 25. It found one for 1 of the 2 that had none.", "In 14 random cases with no spin in the narrower cells, VASP's r²SCAN+rVV10 gave the saddles' heights over their two ends within 0.008 eV of this program's on average (1.0% of their mean size), and 0.04 eV at worst."], "outcome": "The top is a saddle that was converged on DFT's forces, with a negative curvature along its mode. DFT relaxations from its two sides gave the structures before and after it. Those could stop at 0.05 eV/Å, so either may be a shelf and no true minimum.", "top_above_the_reactants_eV": {"covered": {"rev-vdW-DF2": 0.18, "r²SCAN+rVV10": 0.32, "optB88-vdW": 0.13}}, "top_above_the_free_molecule_eV": {"covered": {"rev-vdW-DF2": -1.0, "r²SCAN+rVV10": -1.17, "optB88-vdW": -0.97, "RPBE": 0.55, "range": "1.72 eV, 186% of their mean size (0.20 eV without RPBE)", "signs": "differ, but only by RPBE's"}}, "entrance": "PET-MAD pressed the molecule through the layer onto the slab and lifted it off in several ways, and DFT relaxed only the highest point of the lowest one or two, with the height of its centre held and springs that keep its bonds from stretching far, which can raise it. A point whose layer then moved by over 0.8 Å is passed over, so the easiest way in may be lower. It lay 4.4 Å from the slab, and at -0.20 eV against the free molecule in rev-vdW-DF2. So no clear barrier over the gas was seen, but the potential may hide one further in.", "rates": {"about": "By transition-state theory, at kT/h over the highest in free energy of the top and the two sides, with no tunnelling, diffusion or count of equivalent paths. Where two fragments meet, a constant is per site, and is to be multiplied by both coverages. The adsorbate's atoms vibrate harmonically on a rigid slab, with imaginary modes and those under 50 cm⁻¹ raised to that, which understates the entropy of what is loosely bound. They leave out the layer's own vibrations and the entropy of its arrangements. The products apart have no energy here, so no rise to them is counted.", "°C": [200, 300, 400], "forward": {"rev-vdW-DF2_zero_point_change_to_the_top_eV": -0.01, "rev-vdW-DF2_prefactor_over_the_top_at_300_°C_per_s": "3.9e+13", "log10_rate_constant_per_s": {"rev-vdW-DF2": [11.8, 12.1, 12.4], "r²SCAN+rVV10": [10.2, 10.8, 11.3], "optB88-vdW": [12.2, 12.5, 12.7], "RPBE": [13.0, 13.1, 13.1], "range": [2.8, 2.3, 1.8], "range_without_RPBE": [2.0, 1.7, 1.4]}}, "from_the_gas": {"about": "Of an ideal gas that is trapped at every collision, and then either leaves or takes this step, on 15 sites a nm². It assumes a free way to where the path begins, which may be a ready hole in the layer, so the real chance may be orders of magnitude lower.", "collisions_per_site_and_s_at_10_Pa": [9500.0, 8600.0, 8000.0], "log10_chance_per_collision_if_the_way_in_is_free": {"rev-vdW-DF2": [0.0, 0.0, 0.0], "r²SCAN+rVV10": [0.0, 0.0, 0.0], "optB88-vdW": [0.0, 0.0, 0.0], "RPBE": [-12.6, -11.5, -10.6], "range": [12.6, 11.5, 10.6], "range_without_RPBE": [0.0, 0.0, 0.0]}}}, "in_rev-vdW-DF2": {"apart": {"Al(CH3)3*": "Al to 3 Mo; C to 1 Mo (×3)", "CH3*": "C to 3 Mo; H to 1 Mo"}, "along_the_path": {"before": {"eV_against_the_top_on_the_structures_mesh": -0.19, "parting_Al1–C10_Å": 2.05, "bonded": "Al to 3 Mo; C to 1 Mo (×2)"}, "top": {"eV_against_the_top_on_the_structures_mesh": 0.0, "parting_Al1–C10_Å": 2.66, "bonded": "Al to 4 Mo; C to 1 Mo (×2)"}, "after": {"eV_against_the_top_on_the_structures_mesh": -0.31, "parting_Al1–C10_Å": 3.9, "bonded": "Al to 4 Mo; C to 1 Mo; C to 3 Mo"}}, "at_the_top": {"bonds_to_the_slab_Å": {"Al1–Mo(s)": [2.66, 2.7, 2.85, 3.25], "C2–Mo(s)": [2.53], "C10–Mo(s)": [2.29]}, "own_bonds_Å": {"Al1–C2": 2.04, "Al1–C6": 1.97}, "bader_charge_e": -0.14, "bader_charges_e": {"Al1": 1.71, "C2": -0.74, "C6": -0.7, "C10": -0.46}, "work_function_eV": {"the_layer_alone": 4.61, "with_it": 4.44}, "wavenumbers_cm-1": "118i 81 87 111 114 147 161 188 199 241 256 275 364 469 509 517 608 613 623 644 676 1153 1158 1169 1346 1368 1383 1391 1399 1404 2823 2856 2913 2918 2927 2974 2998 3000 3016", "to_the_nearest_spectators_Å": ["H12–Cl(l) 2.62", "H4–Cl(l) 2.67", "H11–Cl(l) 2.69"], "structure_Å": "Al1 0.00 0.00 2.06; C2 -0.88 -1.77 2.55; H3 -0.10 -2.37 3.04; H4 -1.58 -2.48 2.07; H5 -1.51 -1.30 3.33; C6 0.88 0.76 3.65; H7 0.23 0.68 4.54; H8 1.15 1.82 3.51; H9 1.81 0.20 3.85; C10 -2.24 1.42 2.16; H11 -1.46 1.91 2.76; H12 -2.58 0.51 2.70; H13 -3.11 2.11 2.25; Mo(s) -0.80 -1.58 0.02; Mo(s) -1.67 0.99 -0.02; Mo(s) 1.88 -1.53 -0.11; Mo(s) 1.05 1.01 -0.17; Cl(l) -4.68 -0.81 1.84; Cl(l) -1.09 -5.10 1.85; Cl(l) -1.00 4.40 1.86"}}, "notes": ["On the clean face's lowest proposed path DFT found no saddle, as it only falls towards the products, so there is no top to compare.", "In RPBE the reactant lies above the free molecule at this structure, so barriers and rates from that state mean little there."], "doubts": ["Some of these results are doubtful; see the notes after them."], "notes_on_the_results": {"doubts": ["In rev-vdW-DF2 1 of 6 starts of Al(CH3)3* didn't stay as they were. The lowest of those became Al(CH3)2* + CH3*, 0.18 eV below the given state, which may be short-lived.", "In rev-vdW-DF2 3 of 5 starts of Al(CH3)3* on the clean face didn't stay as they were. The lowest of those became Al(CH3)* + 2 CH3*, 1.31 eV below the given state, which may be short-lived."]}, "run_times": ["a search for a fragment's layers with the learned potential PET-MAD (80 atoms): 1,005 s on 16 vCPUs (AMD EPYC).", "anneals by molecular dynamics, and relaxations with a learned potential, and not DFT (70 atoms): 75 s on one shared H100.", "relaxations with a learned potential, and not DFT (70 atoms): 1 s on one shared H100.", "rev-vdW-DF2 relaxation of a slab in our DFT code, 5 runs (70 atoms): 36 to 161 s each on 16 vCPUs (AMD EPYC, Intel Xeon).", "rev-vdW-DF2 single point on a slab in our DFT code, with a search for lower electronic states, 4 runs (70 to 83 atoms): 19 to 343 s each on 16 vCPUs (AMD EPYC, Intel Xeon).", "a search for a fragment's poses with the learned potential PET-MAD (77 atoms): 574 s on 16 vCPUs (AMD EPYC).", "a search for a step's saddles with the learned potential PET-MAD, 2 runs (77 to 83 atoms): 784 to 1,025 s each on 16 vCPUs (AMD EPYC, Intel Xeon).", "a search for a fragment's poses among spectators with the learned potential PET-MAD (83 atoms): 503 s on 16 vCPUs (AMD EPYC).", "rev-vdW-DF2 search for a saddle and its ends in our DFT code, with the learned potential PET-MAD choosing the steps, 3 runs (83 atoms): 363 to 2,034 s each on 16 vCPUs (AMD EPYC).", "r²SCAN+rVV10 single point on a slab in our DFT code, with a search for lower electronic states, 2 runs (70 to 83 atoms): 121 to 179 s each on 16 vCPUs (AMD EPYC).", "optB88-vdW single point on a slab in our DFT code, with a search for lower electronic states, 2 runs (70 to 83 atoms): 42 to 563 s each on 16 vCPUs (AMD EPYC, Intel Xeon).", "RPBE single point on a slab in our DFT code, with a search for lower electronic states, 2 runs (70 to 83 atoms): 31 to 78 s each on 16 vCPUs (AMD EPYC).", "rev-vdW-DF2 force constants of an adsorbate by finite differences in our DFT code, 3 runs (83 atoms): 485 to 937 s each on 16 vCPUs (AMD EPYC, Intel Xeon)."]}